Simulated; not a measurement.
{"formula": "MgZn2O3", "space_group": "Imm2", "property": "point defect", "of": {"defect": "interstitial H"}, "method": {"name": "DD-RSH-CAM supercell at one k-point, with the atoms held where r²SCAN left them after a search in PBEsol, and corrected for its size", "program": "VASP 6.6.1, with our DFT code for the band gap and the permittivities, and pydefect 0.10.1 for the correction", "known_error": "Hydrogen's levels were 0.13 eV from measured ones on average in eight semiconductors, though in wide gaps it came out deep where a shallow state is also seen."}, "notes": ["Charges from +1 to −1 were calculated, in a supercell of 54 atoms whose images lie 9.6 Å apart. There, at one mean-value k-point, away from Γ, VASP relaxed 13 defect structures with PBEsol, and then, with r²SCAN, the best at each charge that the defect held. A relaxation stops, often at its first step in the second functional, once it is predicted to gain under 4 meV more in the first or 8 meV in the second, and that gain is counted. One that runs out of steps may have up to 50 meV left. The size correction (after Kumagai and Oba) uses a static permittivity of 7.5 to 7.8 by axis.", "VASP then ran DD-RSH-CAM on four of the defect's structures and on the perfect cell, with the atoms held. Those are the states that were stable in r²SCAN or might become so, and the hybrid hasn't tested any other charge. The valence-band top is the perfect cell's highest level, moved by r²SCAN's step from its k-point to the true top, and the gap of 4.9 eV is DD-RSH-CAM's by our DFT code. DD-RSH-CAM's share of exact exchange falls from 100% at short range to 27% at long range, which is the inverse of the crystal's electronic permittivity, and is half way between at 0.3 Å.", "Only its likeliest places were calculated, so a lower one may have been missed. Only the nearest neighbours are listed, so longer bonds may be left out.", "In our tests on nine oxides of Zn, Cd or main-group metals, DD-RSH-CAM's gap was always wider than the measured one, by 0.7 eV on average. So this gap may be too wide, and levels may lie nearer one edge or both than is given.", "The remaining notes are on the crystal's structure and ground state.", "The gap of an oxide of Zn, Cd, In or tetravalent Sn in r²SCAN is often half the real one."], "caution": "Some of these results are doubtful; see the notes after them.", "structure": {"cell": {"a": 3.231, "b": 9.662, "c": 4.536}, "sites": [["Mg", "2a", 0, 0, 0], ["Zn", "4d", 0, 0.3333, 0.9961], ["O", "2b", 0, 0.5, 0.7443], ["O", "4d", 0, 0.1656, 0.7481]], "relaxed_in": "r²SCAN", "starting_structure": "a calculated one from the Alexandria database"}, "values": {"host_band_gap_eV": 4.91, "stable_charges": [1, -1], "further_charges_may_be_stable": true, "transition_levels": [{"charges": "+1/-1", "above_valence_band_eV": 4.78, "below_conduction_band_eV": 0.13}]}, "ground_state": {"method": "r²SCAN", "program": "our DFT code", "energy_above_hull_meV_per_atom": 47, "magnetic_order": "none"}, "notes_on_the_results": {"notes": ["As the Fermi level rises through the gap, the defect's charge goes from +1 to −1. (+1/−1) lies 4.78 eV above the valence-band top and 0.13 eV below the conduction-band bottom. It takes more than one electron at once, but there the charge 0 lies 0.07 eV higher by a hydrogen-like estimate, so near that a negative U isn't shown.", "Counting from the valence-band top, the study from r²SCAN's energies, in HSE06's gap of 3.2 eV, has (+1/0) shallow, about 0.064 eV from the conduction-band bottom by a hydrogen-like model.", "At a charge of +1, it has 1 O at 0.98 Å. At a charge of −1, it has 3 Zn at 1.82 to 1.85 Å and 1 Mg at 1.94 Å.", "A charge of 0 came out stable in r²SCAN, and here its energy is only an estimate, so the level that skips it may be false."]}, "run_times": {"this_property": ["Our DFT code, r²SCAN DFPT permittivity and Born charges with their ground state (6 atoms, 192 k-points, further k-points of its own for the field's response): 43 s on 4 vCPUs (AMD EPYC).", "Our DFT code, RPA@r²SCAN dielectric matrix at one q-point with its ground state (6 atoms, 9 k-points, 635 empty bands, 150 eV screening cutoff): 15 s on 4 vCPUs (AMD EPYC).", "Our DFT code, DD-RSH-CAM single point (6 atoms, 135 k-points): 20 s on 16 vCPUs (AMD EPYC).", "Our DFT code, DD-RSH-CAM's screened stand-in single point with band energies (6 atoms, 135 k-points, bands at 1 k-point): 29 s on 16 vCPUs (AMD EPYC).", "Our DFT code, r²SCAN single point (6 atoms, 128 k-points): 6 s on 4 vCPUs (AMD EPYC).", "Our DFT code, HSE06 single point with band energies (6 atoms, 135 k-points, bands at 1 k-point): 20 s on 16 vCPUs (AMD EPYC).", "Our DFT code, r²SCAN single point with band energies (6 atoms, 243 k-points, bands at 4 k-points): 9 s on 4 vCPUs (AMD EPYC).", "Our DFT code, r²SCAN DFPT Γ-point phonons, permittivity and Born charges with their ground state (6 atoms, 192 k-points, further k-points of its own for the field's response): 48 s on 4 vCPUs (Intel Xeon 6975P-C).", "pydefect, finite-size charge corrections, 15 runs: 2 to 3 s each on 4 vCPUs, summing to 38 s.", "Its runs, timed or not, include those on the perfect crystal, and the semilocal search for the defect's structures."]}}